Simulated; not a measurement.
{"formula": "K5Br4F", "space_group": "I4/mmm", "property": "refractive index and optical absorption", "method": {"name": "r²SCAN+rVV10 by independent particles, moved to HSE06's gap, without excitons, local fields, phonons or spin–orbit coupling", "program": "dft", "known_error": "In our tests on 54 crystals with direct gaps over 1.2 eV, it missed the refractive index measured below the gap by 3% on average, while Abbe numbers were about a quarter too high, and absorption near the edge was often only half the measured."}, "notes": ["The onsets rest on HSE06's gap, which is too narrow in such halides, and leave out excitons, which lower a real edge and so take back part of that error. In our tests on five, that gap lay from 1.5 eV under the measured edge of absorption to 0.3 above it.", "The remaining notes are on the crystal's structure and ground state.", "The gap of a halide in r²SCAN+rVV10 is typically 25 to 35% too narrow, by our tests."], "caution": "Some of these results are doubtful; see the notes after them.", "values": {"refractive_index_at_long_wavelengths": 1.58, "electronic_permittivity": 2.49, "refractive_index_at_589_nm": 1.6, "birefringence_at_long_wavelengths": 0.002, "birefringence_at_589_nm": 0.002, "abbe_number": 41, "onset_of_direct_absorption_at_1_per_μm_eV": 5.49, "onset_above_band_gap_eV": 0.13, "onset_of_direct_absorption_at_10_per_μm_eV": 6.63, "direct_absorption_at_589_nm_per_μm": 0, "efficiency_of_an_ideal_solar_cell_0.5_μm_thick_by_direct_absorption_percent": 0.0}, "structure": {"cell": {"a": 4.534, "c": 31.358}, "sites": [["K", "2a", 0, 0, 0], ["K", "4e", 0, 0, 0.2002], ["K", "4e", 0, 0, 0.4137], ["Br", "4e", 0, 0, 0.0976], ["Br", "4e", 0, 0, 0.3049], ["F", "2b", 0, 0, 0.5]], "relaxed_in": "r²SCAN+rVV10", "starting_structure": "a calculated one from the Alexandria database"}, "ground_state": {"method": "r²SCAN+rVV10", "program": "dft", "energy_above_hull_meV_per_atom": 71, "magnetic_order": "none"}, "notes_on_the_results": {"notes": ["Every transition is moved up by 0.73 eV, which makes the least direct gap 5.36 eV, as in HSE06. That is also its band gap.", "The transition across r²SCAN+rVV10's least direct gap, at Γ, is allowed: its Kane energy 2|p|²/m is 1.30 eV, as a mean over polarisations (1.9 across c and 0.00 along c). That is summed over the 2 transitions within about 0.03 eV of the lowest.", "Some polarisation reaches 1 per μm at 5.41 eV, and at 5.52 eV all of them do, a spread of 0.12 eV. By axis, it is first reached at 5.41 eV across c and 5.52 eV along c.", "Up to 12 eV, the mean ε₂, smoothed by 0.1 eV, has peaks of 4.1 at 8.4 eV and 3.7 at 11.1 eV.", "Spin–orbit coupling, which is left out, narrows the least direct gap by 0.17 eV, and may move the onsets by as much."]}, "run_times": {"this_property": ["HSE06 single point with band energies (10 atoms, 25 k-points, bands at 4 k-points): 13 s on 16 vCPUs (Intel Xeon).", "r²SCAN+rVV10 single point with independent-particle optics (10 atoms, 49 k-points, 97 bands, k·p interpolation between the k-points): 54 s on 4 vCPUs (Intel Xeon).", "r²SCAN+rVV10 single point with independent-particle optics (10 atoms, 49 k-points, 1 k-point for the optics, 31 empty bands): 33 s on 4 vCPUs (Intel Xeon).", "Together these used 9.3 vCPU-minutes."]}}